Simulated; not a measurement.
{"formula": "ScRh2B2", "space_group": "I4/mmm", "property": "optical response and colour of a metal", "method": {"name": "r²SCAN", "program": "dft", "known_error": "In our tests on 21 metals, its reflectance near 633 nm missed the measured one by 4 percentage points in the median, but by 19 to 28 in copper, TiN and AuAl₂, and in an earlier test by 38 in VN."}, "notes": ["The spectrum is that of independent particles, without local fields or spin–orbit coupling. The free electrons' damping isn't calculated, but taken as 0.1 eV. The transitions between bands are smeared by 0.1 eV, and their lifetimes, which would smooth peaks and dips, are left out.", "A reflectance is a flat surface's at normal incidence, and the colour is that of its mirror reflection in daylight. They and ε are means over polarisations. The film is free-standing and has that mean ε, and the sunlight is AM1.5G. The sphere is far smaller than the wavelength, and a value for a range is a mean over photon energy.", "The lowest plasmon is taken as the first energy at which ε₁ rises through zero with an ε₂ under 2, or under 5 if that zero is sharp. The strongest peak of energy loss can lie far higher. Over 8 eV ε₁ often grazes zero, so the plasmon can be many eV wide, and another zero could have counted. Its energy hasn't been tested against measurement."], "structure": {"cell": {"a": 3.772, "c": 8.394}, "sites": [["Sc", "2a", 0, 0, 0], ["Rh", "4d", 0, 0.5, 0.25], ["B", "4e", 0, 0, 0.3872]], "relaxed_in": "r²SCAN", "starting_structure": "a calculated one from the Open Quantum Materials Database"}, "values": {"unscreened_plasma_energy_of_free_electrons_eV": 5.46, "least_unscreened_plasma_energy_over_polarisations_eV": 4.76, "polarisation_of_plasmon_and_onset": "along c", "lowest_plasmon_eV": 8.9, "interband_onset_eV": null, "reflectance_percent": {"450 nm": 50, "550 nm": 57, "633 nm": 56, "650 nm": 56}, "permittivity_at_633_nm": {"ε1": 2.1, "ε2": 23}, "interband_ε2": {"0.5 eV": 30, "0.75 eV": 30, "1 eV": 25, "1.25 eV": 14, "1.5 eV": 19, "2 eV": 23, "3 eV": 12, "5 eV": 10}, "colour_CIELAB": {"L*": 80, "a*": -2, "b*": 6, "C*": 6}, "sunlight_absorbed_by_an_opaque_piece_percent": 41, "daylight_through_a_10_nm_film_percent": 22, "width_of_hyperbolic_range_eV": 0.0, "absorption_of_a_small_sphere_in_water_um2_per_um3": {"400 to 700 nm": 17, "700 to 1350 nm": 5.2}, "mean_interband_ε2_from_800_to_2500_nm": 23}, "ground_state": {"method": "r²SCAN", "program": "dft", "energy_above_hull_meV_per_atom": 39, "magnetic_order": "none"}, "notes_on_the_results": {"notes": ["The free electrons' plasma energy is 5.46 eV (4.8 across c and 6.6 along c). The plasmon is given for light polarised along c, where the crystal conducts best. That polarisation's ε₁ first rises through zero at 2.93 eV, but with an ε₂ of 7.3 that is too damped to count as a plasmon. The lowest zero that is sharp, or has little loss, is the plasmon at 8.90 eV.", "Up to 8 eV, the mean ε₂ of the transitions between bands has a local peak of 23 at 1.9 eV. For light polarised along c, the ε₂ of the transitions between bands is already over 1 at 0.3 eV, the lowest energy that is looked at, so no onset is given. A clear window, in which it stays under 1 just above the plasmon, is looked for only where the plasmon lies under 5 eV.", "At 633 nm, by axis, ε is 6.0 + 27i across c and −5.6 + 17i along c. Depending on the polarisation, it reflects 55% across c and 58% along c, a contrast of 3 points.", "The absorption of a small sphere of it in water has no strong, clear peak between 0.5 and 5 eV, but rises to 47 μm² per μm³ by 5 eV. The sphere's plasmon needs ε₁ near −3.5 and a small ε₂.", "From 1.10 eV to 2.43 eV, ε₁ is negative for one polarisation and positive for another, and that is the widest of several such stretches. But to count as hyperbolic it has to be larger in size than ε₂ in both, and no such range is 0.05 eV wide. Within that stretch it comes nearest at 1.40 eV, where ε is 14 + 18i across c and −18 + 11i along c."]}, "run_times": {"this_property": ["r²SCAN single point with independent-particle optics (5 atoms, 972 k-points, 486-point k-mesh for the optics, 62 bands, k·p interpolation between the k-points): 37 s on 4 vCPUs (AMD EPYC)."]}}